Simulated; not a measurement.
{"formula": "SrCa2SbN", "space_group": "P4/mmm", "property": "Seebeck coefficient against doping and temperature", "of": {"carriers": "holes"}, "method": {"name": "Boltzmann equation at a constant relaxation time, on r²SCAN's bands with spin–orbit coupling", "program": "The DFT code and BoltzTraP2 26.3.1", "known_error": "In our tests on 18 doped crystals with gaps under 1 eV in r²SCAN, it missed 76 measured coefficients by 24 μV/K in the median, and nine in ten by under 100."}, "notes": ["BoltzTraP2 interpolated the bands from 135 k-points that symmetry leaves distinct, and misses further points near the edges by about 1 meV.", "Each mass is that of one parabolic band with as many holes and the same conductivity or Seebeck coefficient. Those are of the holes alone, and count the undoped crystal's own among them.", "The values without an axis are for grains of all orientations side by side.", "While one sign of carrier conducts, the coefficient depends on how the relaxation time changes with energy, and not on its length. The second set of values has scattering in proportion to the density of states, which in doped crystals missed measurements by more, nearly always falling short, and sometimes had the wrong sign.", "Doping only moves the Fermi level in the static crystal's bands, which is crude at 10²¹ per cm³. Phonon drag and polarons are left out, and whether the crystal can be so doped or so heated isn't calculated."], "caution": "Some of these results are doubtful; see the notes after them.", "values": {"net_doping_per_cm3": [1e+18, 1e+19, 1e+20, 1e+21], "seebeck_coefficient_microvolt_per_K": {"300 K": [334, 165, 64, 30], "600 K": [435, 272, 125, 59], "900 K": [74, 319, 181, 87]}, "seebeck_coefficient_with_scattering_by_density_of_states_microvolt_per_K": {"300 K": [255, 88, 19, 3], "600 K": [350, 176, 46, 3], "900 K": [119, 224, 81, 7]}, "seebeck_coefficient_by_axis_microvolt_per_K": {"a": {"300 K": [352, 184, 68, 30], "600 K": [451, 289, 131, 58], "900 K": [70, 330, 187, 84]}, "c": {"300 K": [322, 149, 59, 30], "600 K": [419, 255, 118, 60], "900 K": [79, 306, 174, 90]}}, "conductivity_over_relaxation_time_1e18_per_ohm_m_s": {"300 K": [0.1, 0.94, 6.8, 39], "600 K": [0.084, 0.78, 6.3, 38], "900 K": [0.23, 0.68, 5.6, 37]}, "conductivity_over_relaxation_time_by_axis_1e18_per_ohm_m_s": {"a": {"300 K": [0.065, 0.63, 5.7, 35], "600 K": [0.062, 0.59, 5.2, 34], "900 K": [0.19, 0.55, 4.7, 32]}, "c": {"300 K": [0.18, 1.6, 9.1, 48], "600 K": [0.13, 1.2, 8.4, 48], "900 K": [0.32, 0.96, 7.5, 47]}}, "undoped_seebeck_coefficient_microvolt_per_K": {"300 K": -38, "600 K": -55, "900 K": -59}, "undoped_seebeck_coefficient_with_scattering_by_density_of_states_microvolt_per_K": {"300 K": 351, "600 K": 109, "900 K": 24}, "undoped_seebeck_coefficient_by_axis_microvolt_per_K": {"a": {"300 K": -118, "600 K": -76, "900 K": -66}, "c": {"300 K": 26, "600 K": -34, "900 K": -50}}, "undoped_conductivity_over_relaxation_time_1e18_per_ohm_m_s": {"300 K": 5.3e-05, "600 K": 0.023, "900 K": 0.23}, "undoped_conductivity_over_relaxation_time_by_axis_1e18_per_ohm_m_s": {"a": {"300 K": 3.5e-05, "600 K": 0.017, "900 K": 0.18}, "c": {"300 K": 8.7e-05, "600 K": 0.034, "900 K": 0.32}}, "undoped_carriers_of_each_sign_per_cm3": {"300 K": 250000000000000.0, "600 K": 1.3e+17, "900 K": 1.5e+18}, "fermi_level_below_the_valence_band_top_eV": {"300 K": [-0.03, 0.04, 0.19, 0.5], "600 K": [-0.14, -0.01, 0.16, 0.48], "900 K": [-0.22, -0.09, 0.12, 0.46]}, "conductivity_mass_in_electron_masses": {"300 K": [0.27, 0.3, 0.41, 0.72], "600 K": [0.35, 0.36, 0.45, 0.74], "900 K": [0.42, 0.43, 0.5, 0.77]}, "seebeck_mass_in_electron_masses": {"300 K": [0.29, 0.33, 0.47, 1.0], "600 K": [0.39, 0.41, 0.51, 1.0], "900 K": [0.49, 0.5, 0.58, 1.0]}, "highest_power_factor_over_relaxation_time_1e10_W_per_m_K2_s": {"300 K": 3.5, "600 K": 13, "900 K": 28}, "doping_at_that_power_factor_per_cm3": {"300 K": 9e+20, "600 K": 1e+21, "900 K": 1e+21}, "seebeck_coefficient_at_that_power_factor_microvolt_per_K": {"300 K": 31, "600 K": 59, "900 K": 87}, "with_a_coefficient_of_at_least_100_microvolt_per_K": {"highest_power_factor_over_relaxation_time_1e10_W_per_m_K2_s": {"300 K": 3.0, "600 K": 10, "900 K": 26}, "doping_at_that_power_factor_per_cm3": {"300 K": 4e+19, "600 K": 2e+20, "900 K": 6e+20}, "seebeck_coefficient_at_that_power_factor_microvolt_per_K": {"300 K": 101, "600 K": 101, "900 K": 100}}, "gap_of_these_bands_eV": 0.52}, "structure": {"cell": {"a": 4.885, "c": 5.142}, "sites": [["Sr", "1a", 0, 0, 0], ["Ca", "2e", 0, 0.5, 0.5], ["Sb", "1c", 0.5, 0.5, 0], ["N", "1b", 0, 0, 0.5]], "relaxed_in": "r²SCAN", "starting_structure": "a calculated one from the Alexandria database"}, "ground_state": {"method": "r²SCAN", "program": "dft", "energy_above_hull_meV_per_atom": 21, "magnetic_order": "none"}, "notes_on_the_results": {"notes": ["The undoped crystal's own electrons and holes change the coefficient by 10 μV/K or more up to 10¹⁸ per cm³ at 600 K and up to 10¹⁹ at 900 K, and the second set's often at heavier doping and lower temperature too. Those values hang on the gap, and on giving electrons and holes the same relaxation time. r²SCAN usually makes a gap too narrow. HSE06 gives these bands a gap of 0.87 eV.", "The bands have a gap of 0.52 eV, against a gap of 0.56 eV without spin–orbit coupling.", "Within 0.3 eV of their top, the valence bands have maxima at Γ (one valley) and at Γ (one valley, 0.08 eV lower).", "The undoped values hang on the gap, and the coefficient above all on the assumption that electrons and holes have the same relaxation time. At 300, 600 and 900 K the two sets disagree even in its sign, so the bands alone don't settle it. At 300 K they hold only for a perfect crystal, since a real one's defects can outnumber so few carriers.", "The highest power factor is sought among the dopings of 10¹⁷ to 10²¹ per cm³ that give the coefficient the carriers' own sign, and leave the Fermi level within 0.5 eV of the gap. At 600 and 900 K it is still rising at one of those limits. At 300, 600 and 900 K its coefficient is under 100 μV/K in size, so the carriers' own conduction of heat would leave a poor thermoelectric.", "The remaining notes are on the crystal's structure and ground state.", "Without spin–orbit coupling, a narrow gap in r²SCAN of a compound of Sb, Te, Hg or Tl can be too wide as well as too narrow."]}, "run_times": {"this_property": ["r²SCAN+SOC single point with band energies, 2 runs (5 atoms, 150 k-points): 6 s (bands at 45 k-points) and 6 s (bands at 43 k-points) on 16 vCPUs (Intel Xeon).", "r²SCAN+SOC single point with band energies, 2 runs (5 atoms, 150 k-points): 16 s (bands at 35 k-points) and 17 s (bands at 32 k-points) on 4 vCPUs (Intel Xeon).", "BoltzTraP2, band interpolation and Boltzmann transport (5 atoms, 7 bands, 135 irreducible k-points): 8 s on 4 vCPUs (Intel Xeon).", "BoltzTraP2, band interpolation and search for valleys (5 atoms, 7 bands, 135 irreducible k-points): 8 s on 4 vCPUs (Intel Xeon).", "Together these used 6.5 vCPU-minutes."]}}